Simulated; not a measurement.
{"formula": "NaSb", "space_group": "P2_1/c", "property": "Seebeck coefficient against doping and temperature", "of": {"carriers": "holes"}, "method": {"name": "Boltzmann equation at a constant relaxation time, on r²SCAN's bands with spin–orbit coupling and without rVV10", "program": "Our DFT code and BoltzTraP2 26.3.1", "known_error": "In our tests on 18 doped crystals with gaps under 1 eV in r²SCAN, it missed 76 measured coefficients by 24 μV/K in the median, and nine in ten by under 100. Our checks add no k-points between the lines that a note describes, so a value can occasionally be off by several times what they show, above all where many bands cross near an edge, as in a supercell."}, "notes": ["Each mass is that of one parabolic band with as many holes and the same conductivity or Seebeck coefficient. Those are of the holes alone, and count the undoped crystal's own among them.", "The values without an axis are for grains of all orientations side by side. In so low a symmetry the axes are the conductivity's principal ones, which are found anew at each doping and temperature.", "While one sign of carrier conducts, the coefficient depends on how the relaxation time changes with energy, and not on its length. The second set of values has scattering in proportion to the density of states, which in doped crystals missed measurements by more, nearly always falling short, and sometimes had the wrong sign.", "The highest power factor is sought among the dopings of 10¹⁷ to 10²¹ per cm³ that give the coefficient the carriers' own sign, and leave the Fermi level within 0.5 eV of the gap.", "Doping only moves the Fermi level in the static crystal's bands, which is crude at 10²¹ per cm³. Phonon drag and polarons are left out, and whether the crystal can be so doped or so heated isn't calculated.", "The remaining notes are on the crystal's structure and ground state.", "Without spin–orbit coupling, a narrow gap in r²SCAN+rVV10 of a compound of Sb, Te, Hg or Tl can be too wide as well as too narrow."], "caution": "Some of these results are doubtful; see the notes after them.", "values": {"net_doping_per_cm3": [1e+18, 1e+19, 1e+20, 1e+21], "seebeck_coefficient_microvolt_per_K": {"300 K": [566, 369, 188, 66], "600 K": [626, 473, 279, 104], "900 K": [-77, 384, 321, 133]}, "seebeck_coefficient_with_scattering_by_density_of_states_microvolt_per_K": {"300 K": [498, 301, 114, 27], "600 K": [417, 396, 205, 60], "900 K": [-318, 96, 258, 95]}, "seebeck_coefficient_by_axis_microvolt_per_K": {"best conducting": {"300 K": [575, 379, 199, 67], "600 K": [657, 480, 286, 104], "900 K": [138, 458, 324, 131]}, "second": {"300 K": [548, 351, 167, 59], "600 K": [607, 455, 262, 101], "900 K": [-147, 349, 311, 130]}, "third": {"300 K": [588, 391, 208, 74], "600 K": [558, 489, 295, 111], "900 K": [-264, 231, 333, 148]}}, "conductivity_over_relaxation_time_1e18_per_ohm_m_s": {"300 K": [0.032, 0.32, 3.0, 21], "600 K": [0.024, 0.23, 2.2, 17], "900 K": [0.14, 0.22, 1.8, 14]}, "conductivity_over_relaxation_time_by_axis_1e18_per_ohm_m_s": {"best conducting": {"300 K": [0.047, 0.47, 4.5, 35], "600 K": [0.038, 0.37, 3.6, 29], "900 K": [0.15, 0.33, 2.9, 24]}, "second": {"300 K": [0.038, 0.38, 3.4, 17], "600 K": [0.025, 0.24, 2.2, 15], "900 K": [0.15, 0.21, 1.7, 13]}, "third": {"300 K": [0.011, 0.11, 1.1, 9.3], "600 K": [0.01, 0.094, 0.92, 7.7], "900 K": [0.12, 0.11, 0.77, 6.6]}}, "undoped_seebeck_coefficient_microvolt_per_K": {"600 K": -239, "900 K": -166}, "undoped_seebeck_coefficient_with_scattering_by_density_of_states_microvolt_per_K": {"600 K": -523, "900 K": -342}, "undoped_seebeck_coefficient_by_axis_microvolt_per_K": {"best conducting": {"600 K": -204, "900 K": -231}, "second": {"600 K": -264, "900 K": -76}, "third": {"600 K": -251, "900 K": -193}}, "undoped_conductivity_over_relaxation_time_1e18_per_ohm_m_s": {"600 K": 0.0087, "900 K": 0.14}, "undoped_conductivity_over_relaxation_time_by_axis_1e18_per_ohm_m_s": {"best conducting": {"600 K": 0.0091, "900 K": 0.16}, "second": {"600 K": 0.0089, "900 K": 0.15}, "third": {"600 K": 0.008, "900 K": 0.13}}, "undoped_carriers_of_each_sign_per_cm3": {"600 K": 1.1e+17, "900 K": 2.6e+18}, "fermi_level_below_the_valence_band_top_eV": {"300 K": [-0.11, -0.04, 0.03, 0.14], "600 K": [-0.28, -0.16, -0.04, 0.12], "900 K": [-0.39, -0.3, -0.12, 0.09]}, "conductivity_mass_in_electron_masses": {"300 K": [0.88, 0.88, 0.94, 1.4], "600 K": [1.2, 1.2, 1.3, 1.7], "900 K": [1.6, 1.6, 1.6, 2.0]}, "seebeck_mass_in_electron_masses": {"300 K": [1.8, 1.8, 1.9, 2.2], "600 K": [2.0, 2.0, 2.0, 1.9], "900 K": [1.9, 1.9, 1.9, 1.7]}, "highest_power_factor_over_relaxation_time_1e10_W_per_m_K2_s": {"300 K": 12, "600 K": 24, "900 K": 28}, "doping_at_that_power_factor_per_cm3": {"300 K": 4e+20, "600 K": 4e+20, "900 K": 5e+20}, "seebeck_coefficient_at_that_power_factor_microvolt_per_K": {"300 K": 113, "600 K": 172, "900 K": 186}, "gap_of_these_bands_eV": 0.7}, "structure": {"cell": {"a": 6.731, "b": 6.299, "c": 12.37, "beta": 117.12}, "sites": [["Na", "4e", 0.23, 0.0999, 0.3263], ["Na", "4e", 0.233, 0.6625, 0.5404], ["Sb", "4e", 0.2911, 0.1617, 0.6036], ["Sb", "4e", 0.3049, 0.598, 0.2966]], "relaxed_in": "r²SCAN+rVV10", "starting_structure": "a measured one from the Crystallography Open Database"}, "ground_state": {"method": "r²SCAN+rVV10", "program": "our DFT code", "energy_above_hull_meV_per_atom": 0, "magnetic_order": "none"}, "notes_on_the_results": {"notes": ["The undoped crystal's own electrons and holes change the coefficient by 10 μV/K or more up to 10¹⁸ per cm³ at 600 K and up to 10¹⁹ at 900 K, and the second set's often at heavier doping and lower temperature too. Those values, of which some even have their sign reversed, hang on the gap, and on giving electrons and holes the same relaxation time. r²SCAN usually makes a gap too narrow. HSE06 gives these bands a gap of 0.89 eV.", "The bands have a gap of 0.70 eV, against a gap of 0.71 eV without spin–orbit coupling.", "Within 0.3 eV of their top, the valence bands have maxima at a point near k = (0.5, 0.38, 0) (2 valleys). Here k is in the reciprocal axes of the conventional cell. Valleys with a barrier of under 15 meV between them count as one. Where two bands cross, the interpolation can make the crossing look like a valley.", "The sums count the calculated bands' states within 1.2 eV of the band edges, with BoltzTraP2's limit on the Fermi function's argument (fd._FD_XMAX) set to 60. For the second set, our script finds the mean squared velocity at each energy in bins of 0.005 meV, on up to eight randomly shifted k-meshes.", "BoltzTraP2 interpolated the bands from 868 k-points that symmetry leaves distinct, and misses further points near the edges by about 2 meV. The crystal's lattice planes lie up to 11.0 Å apart, so each k-point near a band edge was put on a line of 12 across the zone, at right angles to those planes. As a check, the sums were repeated with lines of half as many, and with a Fourier series that is smoother from one line to the next, each time with other random shifts. That changes the given tables of Seebeck coefficients and conductivities by 4% or less, with a coefficient's size taken as at least 86 μV/K and at most 500.", "The undoped values hang on the gap, and the coefficient above all on the assumption that electrons and holes have the same relaxation time. At 300 K so few carriers cross the gap that they aren't given.", "The remaining notes are on the crystal's structure and ground state.", "Only estimates put some other structures of this formula higher, so one may still be lower. They rest partly on a stored DFT result in ABINIT's r²SCAN, shifted by a fit to the scale of our DFT code's r²SCAN+rVV10, and partly on a structure that a learned potential relaxed, and DFT didn't."]}, "run_times": {"this_property": ["Our DFT code, r²SCAN single point, 2 runs (16 atoms): 22 s (24 k-points) and 28 s (90 k-points) on 4 vCPUs.", "Our DFT code, r²SCAN single point with band energies, 4 runs (16 atoms, 48 k-points): from 12 s (bands at 10 k-points) to 1.9 min (bands at 65 k-points) on 4 vCPUs, summing to 4.3 min.", "Our DFT code, r²SCAN+SOC single point with band energies, 4 runs (16 atoms, 48 k-points): from 40 s (bands at 12 k-points) to 4.4 min (bands at 200 k-points) on 16 vCPUs (Intel Xeon), summing to 9.4 min.", "Our DFT code, r²SCAN+SOC single point with band energies, 3 runs (16 atoms, 48 k-points): from 2.2 min (bands at 162 k-points) to 5.4 min (bands at 163 k-points) on 16 vCPUs (Intel Xeon), summing to 10 min.", "BoltzTraP2, band interpolation and Boltzmann transport, 3 runs (16 atoms, 13 bands): from 24 s to 45 s (both of those: 868 irreducible k-points) on 4 vCPUs (AMD EPYC), summing to 1.8 min.", "BoltzTraP2, band interpolation and search for valleys (16 atoms, 13 bands, 387 irreducible k-points): 7 s on 4 vCPUs (Intel Xeon).", "Together these used 5.7 vCPU-hours."]}}